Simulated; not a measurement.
{"material": "amorphous In₅₇Ge₂₂Sn₁₃Si₈ oxide", "nominal_atomic_percent": {"Ge": 8.1, "In": 20.99, "O": 63.17, "Si": 2.95, "Sn": 4.79}, "how_its_cells_were_made": "The learned potential PET-MAD-S 1.6 cooled 6 melts of about 101 atoms (starting temperature 3100 to 3800 K) at 69 to 84 K/ps, with its pressure corrected to DFT's, to 45% of their starting temperature, and then to 300 K in a few ps. VASP, in r²SCAN+rVV10 without spin, then relaxed each glass's atoms and volume at 0 K. Springs kept the hot anions from pairing. So fast a quench leaves more disorder than a real glass has, and the composition may really crystallise or unmix.", "cell": "Number 3 of 6. One cell's values scatter about the glass's.", "atoms_in_the_cell": {"Ge": 8, "In": 22, "O": 65, "Si": 3, "Sn": 5}, "structure": {"method": "A learned potential's quench, last relaxed in r²SCAN+rVV10 by our DFT code.", "cubic_cell_side_angstrom": 11.116, "positions_angstrom": {"Ge": [[4.59, 2.92, 1.43], [0.08, 4.57, 0.28], [6.05, 8.49, 2.05], [5.8, 4.13, 9.25], [10.09, 0.15, 9.37], [10.14, 7.16, 9.91], [7.45, 9.67, 4.64], [3.18, 5.4, 0.31]], "In": [[0.44, 9.79, 0.98], [7.5, 6.19, 0.65], [10.45, 2.58, 7.93], [8.42, 8.79, 7.55], [8.29, 3.91, 5.99], [3.92, 1.34, 4.77], [10.09, 7.95, 3.26], [7.05, 1.0, 6.69], [2.77, 2.51, 7.64], [3.98, 11.02, 1.64], [5.19, 4.32, 6.46], [5.25, 7.36, 9.19], [2.3, 8.5, 9.92], [9.06, 0.13, 2.57], [7.22, 6.32, 4.14], [1.39, 1.86, 10.92], [8.22, 2.32, 0.25], [0.52, 0.25, 5.96], [3.18, 4.97, 3.88], [3.93, 10.51, 7.43], [2.75, 8.02, 2.38], [6.8, 2.19, 3.48]], "O": [[3.33, 8.88, 6.19], [6.14, 6.74, 2.23], [3.58, 3.16, 5.82], [5.01, 6.52, 7.3], [4.03, 1.12, 8.85], [9.73, 7.35, 8.17], [11.05, 6.94, 4.85], [4.49, 9.12, 2.54], [10.74, 2.91, 0.25], [4.53, 4.31, 0.3], [9.26, 1.7, 9.57], [10.95, 0.35, 3.94], [6.27, 5.66, 10.03], [10.63, 0.41, 7.75], [8.77, 6.4, 2.67], [0.79, 0.74, 1.55], [0.59, 2.45, 6.07], [0.38, 8.17, 10.47], [1.17, 2.58, 3.47], [8.48, 4.38, 0.74], [6.23, 8.2, 4.77], [5.13, 0.89, 3.11], [2.57, 9.5, 0.68], [3.4, 1.76, 0.72], [10.15, 3.88, 4.47], [6.28, 8.53, 0.31], [6.81, 4.08, 7.8], [0.45, 11.02, 10.3], [2.95, 7.13, 4.4], [8.12, 0.21, 0.51], [2.53, 0.65, 6.5], [1.83, 4.35, 11.09], [3.46, 6.77, 10.38], [8.83, 2.22, 2.38], [1.48, 4.72, 4.94], [7.37, 10.03, 6.42], [2.53, 0.3, 3.45], [2.98, 6.02, 1.94], [8.77, 7.51, 10.86], [10.7, 5.51, 10.0], [6.3, 2.65, 1.48], [6.09, 2.55, 10.04], [8.79, 2.04, 6.67], [6.59, 0.33, 8.81], [1.16, 6.72, 7.24], [6.38, 2.73, 5.49], [0.39, 9.39, 6.25], [6.8, 8.66, 8.88], [7.61, 4.24, 3.78], [7.23, 9.51, 2.8], [5.18, 0.28, 6.09], [9.03, 9.88, 9.35], [8.4, 6.05, 5.89], [3.92, 9.08, 8.93], [8.9, 8.71, 4.81], [4.22, 4.04, 8.46], [9.73, 9.48, 1.82], [7.8, 0.33, 4.29], [9.96, 4.46, 7.34], [1.22, 2.52, 8.95], [5.38, 0.04, 10.97], [5.12, 5.64, 4.78], [0.9, 8.63, 2.78], [11.0, 5.15, 1.9], [4.07, 3.36, 3.03]], "Si": [[5.41, 1.06, 9.69], [1.09, 0.99, 3.11], [0.57, 3.42, 4.76]], "Sn": [[4.61, 7.47, 5.63], [7.19, 10.03, 10.37], [10.41, 6.17, 6.58], [9.31, 4.31, 2.65], [1.52, 7.94, 5.7]]}}, "density": {"method": "The volume that VASP's r²SCAN+rVV10 gave after the learned potential's quench.", "known_error": "It was 4% from the measured density (root mean square) in 45 oxide glasses and dense films.", "g_per_cm3": 5.83}, "thermal_conductivity": {"method": "Calculated by the harmonic theory of Allen and Feldman, in r²SCAN+rVV10 without spin, by our plane-wave PAW DFT code. That relaxed the cell's atoms again at its volume, to 0.003 eV/Å, and found its force constants by perturbation theory, at 500 eV and Γ. They were interpolated to 4×4×4 wavevectors, with the long-ranged forces of the Born charges. A mode's diffusivity sums its couplings to the others by the heat flux, and we gave that sum's delta function a Gaussian's standard deviation of 1 meV, which is four spacings of the lower half of the modes. The modes have Bose–Einstein statistics, and the structure is frozen at every temperature. Anharmonicity, the long free paths of sound waves, any electrons' heat and a film's interfaces are left out.", "known_error": "It usually reads low, and it failed its check on films. For about 55 bulk oxide glasses at room temperature, it gave a median 0.8 of the measured value, and 0.65 to 1.1 for eight in ten. About a quarter of those were measured as diffusivities, which we multiplied by our own heat capacities. For 19 oxide and nitride films the median was 0.8 too, but that range was 0.5 to 1.6, and it predicted the changes between one laboratory's films no better than assuming none. In–Zn and In–Ga–Zn oxides read 0.45 to 0.75, and no oxide of Hf or Zr could be checked. Other temperatures are nearly unchecked, and the cold values can be much lower still, as Si₃N₄'s was at 100 K.", "at_300_k_w_per_m_k": 0.661, "along_x_y_and_z_at_300_k_w_per_m_k": [0.653, 0.708, 0.621], "by_temperature_w_per_m_k": {"100 K": 0.4, "150 K": 0.51, "200 K": 0.581, "250 K": 0.628, "300 K": 0.661, "400 K": 0.7, "500 K": 0.722, "600 K": 0.735}}, "dielectric_response": {"method": "Perturbation theory in r²SCAN+rVV10 by our DFT code, on a shifted 2×2×2 mesh, with the ions' part from the harmonic modes at Γ. One soft mode can dominate that part in a cell.", "known_error": "These weren't themselves checked against measurements. In 356 oxide cells both constants were a median 2% above those of a method in VASP, whose static constant erred by about 25% against measured oxides. That one was 1.6 to 1.8 times too high for five of nine films with much La or Zr, and only 0.4 to 0.6 of the four highest measured constants, those of Nb₂O₅, SrTa₂O₆, LaLuO₃ and a bismuth borate.", "electronic_dielectric_constant": 3.9, "static_dielectric_constant": 12.5, "mean_born_charges_e": {"Ge": 3.46, "In": 3.29, "O": -1.98, "Si": 3.16, "Sn": 3.87}}, "run_times": ["r²SCAN+rVV10 relaxation, perturbation theory with a field and Allen–Feldman sums in our DFT code (103 atoms): 826 s on 16 vCPUs (AMD EPYC)."]}